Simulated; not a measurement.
{"formula": "K2UZr2Te6", "space_group": "C2/m", "property": "orbital make-up of the electronic states", "method": {"name": "r²SCAN+rVV10, with Löwdin's projections of the states", "program": "our DFT code", "known_error": "In our tests on 61 crystals, our DFT code and VASP agreed within 0.05 eV on a centre and 1 point on a share nine times in ten, but another choice of orbitals often changes a share by 10 to 60% of itself, and typically moves a centre by 0.1 eV, or by 0.3 for an early metal's d and 0.7 for a metal's p."}, "notes": ["Our DFT code projects the states on free atoms' orbitals, made orthogonal by Löwdin's method, and our own script averages over energy, so counts and shares are approximate.", "A shell's centre is the mean energy of the middle 80% of its filled states, over all its element's atoms, and its marks are the means around their 10% and 90% points. Its count includes its share of the bonds, so a formally empty shell has one too.", "Energies are from the Fermi level, and states are counted down to −12 eV, or −17 for K 3p, U 6d, Zr 4d, Te 5s and Te 5p. A shell may have gaps between its marks, so its centre is a mean and needn't be a level. Weight in a distant band can pull a mark far out, and the centre too.", "In reality the 5f states of U are much changed by spin–orbit coupling and by correlation, which are left out, so their figures are only a rough guide.", "Densities of states are of both spins, and are converged to about 5%, except beside narrow peaks and in dips. Those at the Fermi level are averaged over about 0.1 eV, so beside a steep edge they take in its tail.", "The empty d shell of K isn't projected on, though those of Ca, Sr and Ba are. So the other atoms' figures take in part of that weight, and can read up to about a fifth higher than they would beside one of those three.", "The rest of the states lies in shells that aren't named, such as most elements' outer s, or in no orbital, as between the atoms. Most metals' empty p shells aren't projected on, so their neighbours' counts and shares take in part of that weight.", "The d shell of U is wide enough to take in part of the neighbours' states, so its weight in the filled states and at the Fermi level can be too high.", "These states are calculated without spin–orbit coupling, which would split Te 5p.", "The remaining notes are on the crystal's structure and ground state.", "A partly filled 5f shell has several states in r²SCAN, and a calculation can end in one that is up to 0.1 eV per atom above the lowest, with another gap and another ranking of the magnetic orders. In our tests, r²SCAN's volumes for metals with moments on uranium ran from 4% too small to 7% too large.", "DFT can miss strong correlation in the 5f bands of uranium, so the real states at the Fermi level may be quite different.", "r²SCAN+rVV10 can give a metal moments that are too large, or that the real one lacks, and can choose the wrong order."], "caution": "The crystal's structure or ground state is in some doubt; see the notes after the results.", "structure": {"cell": {"a": 7.279, "b": 12.683, "c": 8.688, "beta": 105.56}, "sites": [["K", "4g", 0, 0.16, 0], ["U", "2c", 0, 0, 0.5], ["Zr", "4h", 0, 0.3323, 0.5], ["Te", "4i", 0.2889, 0, 0.2909], ["Te", "8j", 0.2434, 0.1741, 0.7092]], "relaxed_in": "r²SCAN+rVV10", "starting_structure": "a calculated one from the Alexandria database"}, "values": {"filled_shells": {"K 3p": {"electrons_per_atom": 6.0, "centre_eV": -15.23, "lower_mark_eV": -15.3, "upper_mark_eV": -15.2}, "U 6d": {"electrons_per_atom": 2.4, "centre_eV": null, "lower_mark_eV": null, "upper_mark_eV": -1.5}, "U 5f": {"electrons_per_atom": 3.0, "centre_eV": -0.93, "lower_mark_eV": -2.4, "upper_mark_eV": -0.6}, "Zr 4d": {"electrons_per_atom": 2.8, "centre_eV": -3.1, "lower_mark_eV": null, "upper_mark_eV": -0.5}, "Te 5s": {"electrons_per_atom": 1.7, "centre_eV": -11.56, "lower_mark_eV": -12.0, "upper_mark_eV": -10.4}, "Te 5p": {"electrons_per_atom": 4.6, "centre_eV": -3.18, "lower_mark_eV": -4.5, "upper_mark_eV": -2.0}}, "states_at_the_fermi_level_per_eV_per_atom": 0.34, "mean_states_per_eV_per_atom_in_ranges_from_the_fermi_level": {"−1.5 to 0 eV": 0.26, "−0.3 to 0 eV": 0.21, "0 to 0.3 eV": 0.54, "0 to 1.5 eV": 0.95}, "shares_at_the_fermi_level_percent": {"Zr 4d": 60, "Te 5p": 13, "U 6d": 11, "U 5f": 9, "Te 5s": 1, "the rest": 6}, "states_at_the_fermi_level_per_eV_per_atom_of_its_element": {"U 6d": 0.43, "U 5f": 0.34, "Zr 4d": 1.14, "Te 5s": 0.003, "Te 5p": 0.082}}, "ground_state": {"method": "r²SCAN+rVV10", "program": "our DFT code", "energy_above_hull_meV_per_atom": 25, "magnetic_order": "antiferromagnetic", "kind_of_order_is_decided_in_this_method": false}, "notes_on_the_results": {"notes": ["Part of U 6d lies far down, among the s bands, which pull its lower mark down to −11.3 eV, and can pull its centre too, which comes out at −4.10 eV, so neither is given as a value.", "Part of Zr 4d lies far down, among the s bands, which pull its lower mark down to −7.3 eV, so that isn't given as a value.", "Within 1.5 eV of the Fermi level the density of states, per eV and atom and averaged over about 0.1 eV, is highest (1.63) at +0.75 eV. It stays above half of that from +0.48 to +0.88 eV. Unaveraged, it is under 0.002, as in a gap or a very light band, from about −1.13 to −0.93 eV.", "The remaining notes are on the crystal's structure and ground state.", "The ground state's moments on uranium are the spins alone, without the orbital moments that spin–orbit coupling brings. The real moments on uranium, and their order, may be quite different, and in many such metals they vanish.", "The magnetic order is undecided, since the lowest states are too close to rank with confidence."]}, "run_times": {"this_property": ["Our DFT code, r²SCAN+rVV10 single point with density of states (22 atoms, 108 k-points, 484-point k-mesh for the density of states, spin-polarised): 2.2 min on 16 vCPUs (AMD EPYC)."]}}